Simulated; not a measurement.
{"formula": "C17H18O", "space_group": "P-1", "property": "refractive index and optical absorption", "method": {"name": "r²SCAN+rVV10 by independent particles, moved to HSE06's gap, without excitons, local fields, phonons or spin–orbit coupling", "program": "dft", "known_error": "In our tests on three crystals of molecules or rare-gas atoms the refractive index was 6 to 9% too high, partly because their relaxed cells are denser than the measured ones."}, "notes": ["Local fields, which are strong in a molecule or a molecular ion, would lower the index most along its bonds, and can halve the birefringence, though they hardly changed a carbonate's.", "The onsets rest on HSE06's gap, which is too narrow in such crystals, and leave out excitons, which lower a real edge and so take back much of that error, or reverse it. In our two tests, that gap lay 0.3 and 0.4 eV above the measured edge of absorption.", "Coordinates of k are in the reciprocal axes of the conventional cell.", "The remaining notes are on the crystal's structure and ground state.", "In a crystal of molecules, the gap in r²SCAN+rVV10 was typically 35 to 45% narrower than by G₀W₀ in our tests."], "values": {"refractive_index_at_long_wavelengths": 1.77, "electronic_permittivity": 3.12, "refractive_index_at_589_nm": 1.81, "refractive_index_at_589_nm_by_polarisation": {"at 47° from c": 1.61, "at 4° from a": 1.84, "at 43° from b": 1.97}, "birefringence_at_long_wavelengths": 0.302, "birefringence_at_589_nm": 0.353, "abbe_number": 22, "onset_of_direct_absorption_at_1_per_μm_eV": 4.61, "onset_above_band_gap_eV": 0.05, "onset_of_direct_absorption_at_10_per_μm_eV": 4.61, "direct_absorption_at_589_nm_per_μm": 0, "efficiency_of_an_ideal_solar_cell_0.5_μm_thick_by_direct_absorption_percent": 0.0}, "structure": {"cell": {"a": 5.71, "b": 9.796, "c": 11.127, "alpha": 92.94, "beta": 92.05, "gamma": 90.86}, "sites": [["C", "2i", 0.0093, 0.1813, 0.4933], ["C", "2i", 0.0251, 0.2797, 0.4085], ["C", "2i", 0.0549, 0.7359, 0.943], ["C", "2i", 0.0591, 0.55, 0.2917], ["C", "2i", 0.0651, 0.6466, 0.205], ["C", "2i", 0.1989, 0.159, 0.5715], ["C", "2i", 0.2321, 0.3559, 0.3981], ["C", "2i", 0.2442, 0.4599, 0.3072], ["C", "2i", 0.247, 0.9065, 0.0926], ["C", "2i", 0.2562, 0.6566, 0.1307], ["C", "2i", 0.2579, 0.7614, 0.0354], ["C", "2i", 0.405, 0.2347, 0.5629], ["C", "2i", 0.4227, 0.3308, 0.4758], ["C", "2i", 0.4365, 0.471, 0.2339], ["C", "2i", 0.442, 0.5679, 0.147], ["C", "2i", 0.4451, 0.0788, 0.2451], ["C", "2i", 0.4669, 0.9551, 0.1614], ["H", "2i", 0.0808, 0.2845, 0.8043], ["H", "2i", 0.0893, 0.4537, 0.6502], ["H", "2i", 0.0563, 0.6317, 0.9031], ["H", "2i", 0.0665, 0.8073, 0.8708], ["H", "2i", 0.1136, 0.2491, 0.0149], ["H", "2i", 0.1227, 0.7029, 0.6524], ["H", "2i", 0.0958, 0.9181, 0.1499], ["H", "2i", 0.152, 0.8773, 0.5009], ["H", "2i", 0.1845, 0.0858, 0.6407], ["H", "2i", 0.2188, 0.9802, 0.0225], ["H", "2i", 0.3457, 0.0518, 0.3232], ["H", "2i", 0.3451, 0.158, 0.2017], ["H", "2i", 0.4238, 0.752, -0.0106], ["H", "2i", 0.3828, 0.8816, 0.7238], ["H", "2i", 0.4072, 0.4255, 0.9092], ["H", "2i", 0.4165, 0.6099, 0.5293], ["H", "2i", 0.418, 0.598, 0.7563], ["H", "2i", 0.4483, 0.7782, 0.3742], ["O", "2i", 0.3457, 0.1008, 0.8521]], "relaxed_in": "r²SCAN+rVV10", "starting_structure": "a measured one from the Crystallography Open Database"}, "ground_state": {"method": "r²SCAN+rVV10", "program": "dft", "energy_above_hull_meV_per_atom": 127, "magnetic_order": "none"}, "notes_on_the_results": {"notes": ["Every transition is moved up by 0.73 eV, which makes the least direct gap 4.61 eV, as in HSE06. The band gap in HSE06 is 4.56 eV, and without phonons nothing is absorbed between the two.", "The transition across r²SCAN+rVV10's least direct gap, at a point near k = (0.16, −0.18, 0.09), is weak: its Kane energy 2|p|²/m is 0.66 eV, as a mean over polarisations. The first transition at that point whose mean Kane energy is 1 eV or more lies 0.14 eV higher. But absorption is strong just above that gap, so the transition across the least direct gap doesn't describe the edge.", "Some polarisation reaches 1 per μm at 4.61 eV, and at 4.90 eV all of them do, a spread of 0.29 eV. The first polarisation lies at 41° from c and the last at 46° from c, 87° apart.", "Up to 12 eV, the mean ε₂, smoothed by 0.1 eV, has peaks of 4.2 at 4.8 eV, 2.7 at 5.4 eV, 3.8 at 6.1 eV and 1.7 at 8.2 eV.", "The remaining notes are on the crystal's structure and ground state.", "Its volume ends 6% smaller than in the measured structure from which it began. The calculation leaves out thermal and zero-point expansion."]}, "run_times": {"this_property": ["HSE06 single point with band energies (72 atoms, 8 k-points, bands at 6 k-points): 44 s on 16 vCPUs (Intel Xeon).", "r²SCAN+rVV10 single point with independent-particle optics (72 atoms, 32 k-points, 252 bands, k·p interpolation between the k-points): 54 s on 16 vCPUs (Intel Xeon).", "r²SCAN+rVV10 single point with independent-particle optics (72 atoms, 32 k-points, 1 k-point for the optics, 104 empty bands): 41 s on 16 vCPUs (Intel Xeon).", "Together these used 37 vCPU-minutes."]}}